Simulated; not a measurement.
{"subject": "Diffusion of one Mo adatom on Ta(110) with Co in a quarter of its top layer", "series": ["Adatoms on Ta(110) with Co in a quarter of its top layer, in which the adatom changes", "Mo adatoms on Ta(110), with a solute in a quarter of its top layer, in which the solute changes"], "substrate": "The cell has Co₄Ta₆₀ and one adatom, in 11.37 × 11.37 Å at 109°, and is 22.4 Å high. It was cut from the bcc crystal (a = 3.281 Å in PBEsol), with close-packed rows along x, and its lowest 32 atoms are held. The added element's arrangement is a chosen model, p(2×2), and wasn't compared with others, such as mixed, clustered or misfitted ones. The clean slab was relaxed in each semilocal method, also from one random shake, which found nothing lower by over 0.02 eV. No other reconstruction was tried, whatever the real face does.", "method": {"PBEsol": "Plane-wave PAW in the DFT code, with a cutoff of 420 eV (the middle of a smooth one), 3 × 3 k-points centred on Γ, Gaussian smearing of 0.15 eV extrapolated to zero, and a dipole correction. Sites and saddles were run without spin, unless a test of each found a lower magnetic state. Each site and saddle is converged to 0.03 eV/Å on DFT's own forces, and each saddle's DFT curvature along its path is negative or nearly zero, unless a doubt says otherwise. Forces had an SCF tolerance of 1e-6 eV an atom, which is looser than the default. Each energy had the default, and the program's search for lower electronic states. In a magnetic slab that search keeps the order of the slab's moments.", "r²SCAN+rVV10": "Converged in the same way at its own lattice constant (+0.4%), with a cutoff of 510 eV. PBEsol's points didn't give its barriers, so it had a search of its own, from those paths.", "RPBE": "Converged in the same way at its own lattice constant (+1.8%), with a cutoff of 420 eV. Its points began at PBEsol's, and it had no search of its own for other sites or paths.", "search": "The learned potential PET-OMat-S v1.0.0, corrected to this case's 43 PBEsol points, proposed the structures. From 13 unlike places it found 3 sites and traced 8 paths between sites, and 6 exchanges with one surface atom, of which DFT followed the lowest if it came within about 0.6 eV of the hops. Every energy here is DFT's, but which sites a saddle joins, and the stability of each point in other directions, rest on that corrected potential.", "left_out": "The energies have no zero-point or thermal part, and no spin–orbit coupling. The cell is neutral, and the surface has no defects but those named."}, "known_errors": ["No measurement on a strained, capped, alloyed or partly covered metal was compared. Against 87 measured barriers on flat faces, mostly of metals, r²SCAN+rVV10's median error is 26% (0.08 eV), more often too high than too low, which misses our mark of 20%. Between cases that share an adatom or a substrate and differ by over 0.1 eV, it has the right order in 169 of 186 pairs, with a mean error of 47% of the mean difference. The measurements have errors too, and those of different laboratories sometimes differ severalfold. On the 67 that all three have, the median errors are 25% in r²SCAN+rVV10, 26% in PBEsol and 19% in RPBE.", "Against 26 measured adsorption energies of metal atoms, nearly all on metals, r²SCAN+rVV10's median error is 26% (0.53 eV; always guessing the measured median gives 15%), and it binds too strongly in 21. That misses our mark of 10%.", "A harder search from other starts, begun on another potential, was made for 24 random cases of this sort. It changed none of 31 barriers by over 0.03 eV, and 2 more had a value in only one of the searches. Rearranged structures are only met by chance, and it met one over 0.1 eV below the usual search's lowest in 1 of those cases. In one its lowest site was 1.6 eV (20%) higher.", "In 15 random cases on flat metals, two more layers with a finer k-mesh and more vacuum changed barriers by a mean of 0.01 eV (2% of their mean size) and at most 0.03 eV, and adsorption energies by a mean of 0.04 eV (1% or less of their mean size) and at most 0.14 eV. In 1 case the larger cell gave no barrier. In one more the two cells' lowest sites were unlike structures, 2.8 eV apart.", "In 11 random cases on flat metals, a wider cell changed barriers by a mean of 0.01 eV (3% of their mean size) and at most 0.07 eV, and adsorption energies by a mean of 0.04 eV (1% of their mean size) and at most 0.11 eV. In one more the two cells' lowest sites were unlike structures, 1.1 eV apart."], "meanings": "An adsorption energy is from the clean slab and the free atom, and is negative where the atom binds. A barrier for hopping is the highest saddle on the lowest route that was found from the adatom's lowest site to a copy of it, less that site's energy. A structure counts as rearranged, and not as a site, if an atom of the slab has left its place, or if the adatom lies over 2 Å below where it would touch the slab from above (by covalent radii). In an exchange the adatom takes a surface atom's place, and that atom becomes the adatom. Its barrier also counts from the lowest site.", "doubts": ["Some of these results are doubtful; see the notes after them."], "energies_eV": {"barrier for hopping, in the easiest direction": {"PBEsol": 1.892, "r²SCAN+rVV10": 1.647, "RPBE": 1.644}, "barrier for exchange with a surface atom": {"PBEsol": 0.198, "r²SCAN+rVV10": 0.376, "RPBE": 0.283}, "adsorption energy": {"PBEsol": -6.211, "r²SCAN+rVV10": -5.052, "RPBE": -4.888}, "adsorption energy in the rearranged structure": {"PBEsol": -6.252}}, "agreement_between_methods": ["The barrier for hopping spans 0.248 eV among these 3 methods, or 14% of their mean size.", "The adsorption energy spans 1.323 eV among these 3 methods, or 25% of their mean size.", "Of the easiest hop and exchange, exchange is lower in PBEsol, r²SCAN+rVV10 and RPBE.", "They agree on the sign of each energy that more than one of them gives."], "rates_per_second": {"about": "At 25, 100, 250 and 400 °C, for crossing one copy of that saddle from the site that its barrier counts from, by transition-state theory with no tunnelling or recrossing. Every method takes PBEsol's prefactors, which treat the adatom alone, on a held slab, as a quantum harmonic oscillator. The prefactors haven't been checked against measurements, and an error of 0.1 eV in a barrier changes a rate 49-fold at 25 °C and 5.6-fold at 400 °C.", "hopping, in the easiest direction": {"prefactor": "4.5e12, 4.4e12, 4.4e12, 4.4e12 (from vibrations of 4.2, 4.8 and 5.2 THz at the site, and 3.6 and 6.5 THz across the saddle)", "PBEsol": "4.7e-20, 1.2e-13, 2.6e-6, 3.0e-2", "r²SCAN+rVV10": "6.5e-16, 2.5e-10, 6.0e-4, 2.1e0", "RPBE": "7.2e-16, 2.8e-10, 6.4e-4, 2.2e0", "fastest_over_slowest": "1.6e4, 2.2e3, 2.4e2, 72"}, "exchange with a surface atom": {"prefactor": "4.5e12, 4.4e12, 4.4e12, 4.4e12 (assumed to be that for hopping in the easiest direction, so these rates may be tenfold off or more)", "PBEsol": "2.0e9, 9.4e9, 5.5e10, 1.5e11", "r²SCAN+rVV10": "2.0e6, 3.7e7, 1.1e9, 6.8e9", "RPBE": "7.3e7, 6.7e8, 8.3e9, 3.4e10", "fastest_over_slowest": "1.0e3, 2.5e2, 52, 22"}}, "routes_in_PBEsol": {"barrier for hopping, in the easiest direction": "Routes of this height span the whole plane. On the corrected potential one of them has 4 moves, of 0.7, 3.4, 1.6 and 0.7 Å, and advances by (-5.7, 0.0) Å.", "barrier for exchange with a surface atom": "On the corrected potential the Co atom that is pushed out ends 3.0 Å from where the adatom was."}, "sites_and_saddles_in_PBEsol": {"lowest site": {"place": "0.3 Å from a long bridge (the lattice's own site)", "nearest_neighbours_A": "1 Co at 2.26, 1 Ta at 2.50, 2 Ta at 2.61", "height_over_the_clean_slab's_outermost_atom_A": 1.18, "most_displaced_atom_of_the_slab": "Co, by 0.41 Å", "adatom's_Bader_charge_e": -0.37, "adatom's_Hirshfeld_moment_muB": 0.0, "change_in_the_work_function_eV": -0.19, "atoms_around_the_adatom_A": "Mo 0.00 0.00 0.00; Co 1.04 1.47 -1.38; Ta -1.29 -1.82 -1.13; Ta 1.68 -1.64 -1.13; Ta -2.11 1.03 -1.13; Ta -0.14 -0.19 -3.18; Ta 3.65 1.16 -1.15; Ta -0.12 3.83 -1.15"}, "saddle of the hop": {"energy_over_the_lowest_site_eV": 1.892, "place": "a short bridge", "nearest_neighbours_A": "1 Ta at 2.36, 1 Ta at 2.38", "height_over_the_clean_slab's_outermost_atom_A": 1.81, "most_displaced_atom_of_the_slab": "Ta, by 0.16 Å", "adatom's_Bader_charge_e": -0.29, "adatom's_Hirshfeld_moment_muB": 0.0, "change_in_the_work_function_eV": -0.27, "adatom's_rough_share_of_the_motion_along_the_path": 0.87, "atoms_around_the_adatom_A": "Mo 0.00 0.00 0.00; Ta -0.51 1.38 -1.85; Ta 0.49 -1.44 -1.83; Ta 2.29 1.17 -1.71; Co -2.34 -1.26 -2.04; Ta -3.33 1.27 -1.77"}, "saddle of the exchange": {"energy_over_the_lowest_site_eV": 0.198, "nearest_neighbours_A": "1 Co at 2.26, 1 Ta at 2.42, 1 Ta at 2.65, 1 Ta at 2.74", "height_over_the_clean_slab's_outermost_atom_A": 0.38, "most_displaced_atom_of_the_slab": "Co, by 1.37 Å, with its neighbours 1 Mo at 2.26, 1 Ta at 2.32, 1 Ta at 2.38, 1 Ta at 2.44, 1 Ta at 2.61 Å", "adatom's_Bader_charge_e": -0.43, "adatom's_Hirshfeld_moment_muB": 0.0, "change_in_the_work_function_eV": 0.03, "adatom's_rough_share_of_the_motion_along_the_path": 0.4, "atoms_around_the_adatom_A": "Mo 0.00 0.00 0.00; Co 0.05 2.18 -0.57; Ta 1.12 -2.13 -0.29; Ta -0.78 -0.53 -2.48; Ta -1.85 -2.00 -0.29; Ta -2.81 0.71 -0.33; Ta 3.03 0.88 -0.34; Ta 2.05 -0.52 -2.51; Ta 1.18 2.16 -2.66; Ta -1.75 2.20 -2.46; Ta 2.06 3.56 -0.34; Ta 0.11 -3.21 -2.60"}, "end of the exchange": {"nearest_neighbours_A": "1 Co at 2.32, 1 Ta at 2.68, 1 Ta at 2.71, 2 Ta at 2.85, 2 Ta at 2.86, 2 Ta at 3.14, 1 Ta at 3.21", "height_over_the_clean_slab's_outermost_atom_A": -0.05, "most_displaced_atom_of_the_slab": "Co, by 2.46 Å, with its neighbours 1 Mo at 2.32, 1 Ta at 2.35, 2 Ta at 2.72 Å", "place": "in the place of the atom that it pushed out", "adatom's_Bader_charge_e": -0.38, "adatom's_Hirshfeld_moment_muB": 0.0, "change_in_the_work_function_eV": -0.07, "atoms_around_the_adatom_A": "Mo 0.00 0.00 0.00; Co 0.94 1.33 1.65; Ta -0.93 -1.32 -2.14; Ta 0.97 1.36 -2.13; Ta -2.85 0.02 0.07; Ta 0.97 -2.68 0.07; Ta -0.84 2.72 0.14; Ta 2.85 0.12 0.14; Ta -1.87 1.38 -2.11; Ta 1.93 -1.30 -2.11; Ta -1.85 -2.62 0.08; Ta 1.95 2.76 0.08"}, "other site 1": {"energy_over_the_lowest_site_eV": 0.072, "nearest_neighbours_A": "1 Co at 2.18, 1 Ta at 2.46, 1 Ta at 2.60, 1 Ta at 2.80, 1 Ta at 2.92", "height_over_the_clean_slab's_outermost_atom_A": 0.7, "most_displaced_atom_of_the_slab": "Co, by 0.86 Å", "adatom's_Bader_charge_e": -0.41, "adatom's_Hirshfeld_moment_muB": 0.0, "change_in_the_work_function_eV": -0.01, "atoms_around_the_adatom_A": "Mo 0.00 0.00 0.00; Co 1.75 0.93 -0.90; Ta -2.33 0.47 -0.61; Ta -1.08 -2.30 -0.58; Ta -0.02 -0.71 -2.71; Ta 1.82 -2.18 -0.64; Ta 0.05 3.34 -0.66; Ta -0.94 1.93 -2.78; Ta 2.86 -0.72 -2.82; Ta 1.94 2.02 -2.98; Ta -2.85 -0.80 -2.93"}, "rearranged structure": {"energy_over_the_lowest_site_eV": -0.041, "nearest_neighbours_A": "1 Co at 2.26, 2 Ta at 2.56, 1 Ta at 2.81, 1 Ta at 2.82, 1 Ta at 2.89", "height_over_the_clean_slab's_outermost_atom_A": 0.2, "most_displaced_atom_of_the_slab": "Co, by 1.57 Å, with its neighbours 1 Mo at 2.26, 2 Ta at 2.34, 1 Ta at 2.43 Å", "adatom's_Bader_charge_e": -0.42, "adatom's_Hirshfeld_moment_muB": 0.0, "change_in_the_work_function_eV": 0.13, "atoms_around_the_adatom_A": "Mo 0.00 0.00 0.00; Co -1.85 1.30 -0.08; Ta 2.51 0.46 -0.15; Ta 0.39 -2.53 -0.14; Ta 0.32 1.72 -2.21; Ta -1.52 -0.88 -2.20; Ta 1.34 -0.96 -2.37; Ta 1.36 3.12 -0.15; Ta -2.50 -2.34 -0.15; Ta -2.56 1.80 -2.35; Ta -3.93 0.23 -0.10; Ta -1.54 3.62 -0.10; Ta 3.23 -2.29 -0.21"}}, "in_the_other_searches": {"r²SCAN+rVV10": {"lowest site": {"place": "0.3 Å from a long bridge (the lattice's own site)", "nearest_neighbours_A": "1 Co at 2.27, 1 Ta at 2.50, 2 Ta at 2.62", "size_of_the_adatom's_moment_muB": 0.07}, "saddle of the easiest hop": {"place": "a short bridge", "nearest_neighbours_A": "1 Ta at 2.41, 1 Ta at 2.43", "size_of_the_adatom's_moment_muB": 1.54}}}, "clean_surface": {"work_function_eV": {"PBEsol": 4.5, "r²SCAN+rVV10": 4.55, "RPBE": 4.25}, "top_layer's_d_band_centre_from_the_Fermi_level_eV": {"PBEsol": {"Co": -1.0, "Ta": 1.01}}, "largest_Hirshfeld_moment_of_an_atom_muB": {"PBEsol": 0.0, "r²SCAN+rVV10": 1.37, "RPBE": 0.47}}, "free_atom": {"moment_muB": {"PBEsol": 6.0, "r²SCAN+rVV10": 6.0, "RPBE": 6.0}}, "notes_on_the_results": {"doubts": ["The search met a structure in which the atom has gone beneath the surface, or displaced or reacted with its atoms, and which is 0.04 eV lower in PBEsol. So any barriers are those of a metastable adatom, and the barrier to that structure, which wasn't calculated, may be lower.", "The clean slab is magnetic in r²SCAN+rVV10 (up to 1.37 μB on an atom) and RPBE (up to 0.47 μB on an atom), but not in PBEsol. That magnetism may be an error of the functional, which its values then carry."]}, "run_times": ["r²SCAN+rVV10 relaxation of a bulk metal in the DFT code (1 atoms): 12 s on 8 vCPUs (AMD EPYC).", "r²SCAN+rVV10 relaxation of a clean slab (64 atoms): 1,860 s on 16 vCPUs (Intel Xeon).", "PBEsol relaxation of a bulk metal in the DFT code (1 atoms): 8 s on 8 vCPUs (AMD EPYC).", "PBEsol relaxation of a clean slab, 2 runs (64 atoms): 104 to 1,496 s each on 16 vCPUs (AMD EPYC, Intel Xeon).", "search for sites and paths on the learned potential PET-OMat-S v1.0.0 (65 atoms): 208 s on 8 vCPUs (AMD EPYC).", "PBEsol single points that steer the search in the DFT code, 8 runs (65 atoms): 263 to 991 s each on 16 vCPUs (AMD EPYC, Intel Xeon).", "search for sites and paths on the learned potential PET-OMat-S v1.0.0, corrected to the DFT points so far, 14 runs (65 atoms): 232 to 572 s each on 8 vCPUs (AMD EPYC, Intel Xeon).", "PBEsol points that settle a minimum, and its search for lower states, in the DFT code, 4 runs (65 atoms): 790 to 2,701 s each on 16 vCPUs (AMD EPYC, Intel Xeon).", "PBEsol points that settle a saddle, and its search for lower states, in the DFT code, 2 runs (65 atoms): 1,342 to 1,369 s each on 16 vCPUs (AMD EPYC).", "PBEsol single point of a clean slab, with the search for lower states, in the DFT code (64 atoms): 691 s on 16 vCPUs (Intel Xeon).", "PBEsol states of a free atom in the DFT code (1 atoms): 10 s on 8 vCPUs (AMD EPYC).", "PBEsol single points for the adatom's vibrations in the DFT code, 2 runs (65 atoms): 413 to 442 s each on 16 vCPUs (AMD EPYC, Intel Xeon).", "r²SCAN+rVV10 single point of a clean slab, with the search for lower states, in the DFT code (64 atoms): 1,919 s on 16 vCPUs (Intel Xeon).", "r²SCAN+rVV10 states of a free atom in the DFT code (1 atoms): 32 s on 8 vCPUs (AMD EPYC).", "r²SCAN+rVV10 points that settle a minimum, and its search for lower states, in the DFT code (65 atoms): 9,840 s on 16 vCPUs (AMD EPYC).", "r²SCAN+rVV10 points that settle a saddle, and its search for lower states, in the DFT code, 2 runs (65 atoms): 2,900 to 6,123 s each on 16 vCPUs (AMD EPYC, Intel Xeon).", "r²SCAN+rVV10 points that settle a minimum, and its search for lower states, in the DFT code, 3 runs (65 atoms): 193 to 318 s each on one H100.", "RPBE relaxation of a bulk metal in the DFT code (1 atoms): 9 s on 8 vCPUs (AMD EPYC).", "RPBE relaxation of a clean slab, 2 runs (64 atoms): 143 to 2,975 s each on 16 vCPUs (Intel Xeon).", "RPBE single point of a clean slab, with the search for lower states, in the DFT code (64 atoms): 5,795 s on 16 vCPUs (AMD EPYC 9755).", "RPBE states of a free atom in the DFT code (1 atoms): 9 s on 8 vCPUs (AMD EPYC).", "RPBE points that settle a minimum, and its search for lower states, in the DFT code, 2 runs (65 atoms): 1,701 to 3,949 s each on 16 vCPUs (AMD EPYC, Intel Xeon).", "RPBE points that settle a saddle, and its search for lower states, in the DFT code, 2 runs (65 atoms): 6,616 to 9,548 s each on 16 vCPUs (AMD EPYC, AMD EPYC 9755).", "PBEsol points that settle a saddle, and its search for lower states, in the DFT code, 2 runs (65 atoms): 50 to 54 s each on one H100.", "PBEsol single points that steer the search in the DFT code (65 atoms): 10 s on one H100.", "r²SCAN+rVV10 points that settle a saddle, and its search for lower states, in the DFT code, 3 runs (65 atoms): 173 to 344 s each on one H100.", "r²SCAN+rVV10 single points that steer the search in the DFT code, 8 runs (65 atoms): 31 to 87 s each on one H100.", "RPBE points that settle a saddle, and its search for lower states, in the DFT code, 2 runs (65 atoms): 91 to 102 s each on one H100."]}